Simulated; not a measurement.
{"formula": "Ni6Zn5Si", "space_group": "Immm", "property": "optical response and colour of a metal", "method": {"name": "r²SCAN", "program": "dft", "known_error": "In our tests on 21 metals, its reflectance near 633 nm missed the measured one by 4 percentage points in the median, but by 19 to 28 in copper, TiN and AuAl₂, and in an earlier test by 38 in VN."}, "notes": ["The spectrum is that of independent particles, without local fields or spin–orbit coupling. The free electrons' damping isn't calculated, but taken as 0.1 eV. The transitions between bands are smeared by 0.1 eV, and their lifetimes, which would smooth peaks and dips, are left out.", "A reflectance is a flat surface's at normal incidence, and the colour is that of its mirror reflection in daylight. They and ε are means over polarisations. The film is free-standing and has that mean ε, and the sunlight is AM1.5G. The sphere is far smaller than the wavelength, and a value for a range is a mean over photon energy.", "The lowest plasmon is taken as the first energy at which ε₁ rises through zero with an ε₂ under 2, or under 5 if that zero is sharp. The strongest peak of energy loss can lie far higher. Over 8 eV ε₁ often grazes zero, so the plasmon can be many eV wide, and another zero could have counted. Its energy hasn't been tested against measurement."], "structure": {"cell": {"a": 3.785, "b": 6.46, "c": 11.237}, "sites": [["Ni", "4g", 0, 0.2799, 0], ["Ni", "8l", 0, 0.2354, 0.3389], ["Zn", "2b", 0, 0.5, 0.5], ["Zn", "4i", 0, 0, 0.1588], ["Zn", "4j", 0.5, 0, 0.3197], ["Si", "2c", 0.5, 0.5, 0]], "relaxed_in": "r²SCAN", "starting_structure": "a calculated one from the Alexandria database"}, "values": {"unscreened_plasma_energy_of_free_electrons_eV": 5.43, "least_unscreened_plasma_energy_over_polarisations_eV": 4.51, "polarisation_of_plasmon_and_onset": "along b", "lowest_plasmon_eV": 15.8, "interband_onset_eV": null, "reflectance_percent": {"450 nm": 41, "550 nm": 56, "633 nm": 61, "650 nm": 62}, "permittivity_at_633_nm": {"ε1": -7.8, "ε2": 14}, "interband_ε2": {"0.5 eV": 51, "0.75 eV": 47, "1 eV": 22, "1.25 eV": 18, "1.5 eV": 18, "2 eV": 13, "3 eV": 7.6, "5 eV": 8.2}, "plasmonic_quality_−ε1/ε2_at_633_nm": 0.57, "colour_CIELAB": {"L*": 79, "a*": 0, "b*": 14, "C*": 14}, "sunlight_absorbed_by_an_opaque_piece_percent": 37, "daylight_through_a_10_nm_film_percent": 37, "width_of_hyperbolic_range_eV": 0.0, "absorption_of_a_small_sphere_in_water_um2_per_um3": {"400 to 700 nm": 24, "700 to 1350 nm": 5.6}, "mean_interband_ε2_from_800_to_2500_nm": 29}, "ground_state": {"method": "r²SCAN", "program": "dft", "energy_above_hull_meV_per_atom": 0, "magnetic_order": "none"}, "notes_on_the_results": {"notes": ["The free electrons' plasma energy is 5.43 eV (5.1 along a, 6.5 along b and 4.5 along c). The plasmon is given for light polarised along b, where the crystal conducts best. That polarisation's ε₁ first rises through zero at 3.48 eV, but with an ε₂ of 8.6 that is too damped to count as a plasmon. The lowest zero that is sharp, or has little loss, is the plasmon at 15.80 eV.", "Up to 8 eV, the mean ε₂ of the transitions between bands has a local peak of 14 at 4.3 eV. For light polarised along b, the ε₂ of the transitions between bands is already over 1 at 0.3 eV, the lowest energy that is looked at, so no onset is given. A clear window, in which it stays under 1 just above the plasmon, is looked for only where the plasmon lies under 5 eV.", "At 633 nm, by axis, ε is −4.7 + 14i along a, −13 + 13i along b and −6.0 + 13i along c. Depending on the polarisation, it reflects 56% along a, 70% along b and 58% along c, a contrast of 14 points.", "Between 0.5 and 5 eV, a small sphere of it in water absorbs with its most prominent peak at 2.82 eV, where its cross-section for each volume is 32 μm² per μm³ and ε is −2.9 + 7.9i for the polarisation that absorbs most. By 5 eV that cross-section has risen further, to 61. The sphere's plasmon needs ε₁ near −3.5 and a small ε₂.", "From 2.65 eV to 3.47 eV, ε₁ is negative for one polarisation and positive for another, and that is the widest of several such stretches. But to count as hyperbolic it has to be larger in size than ε₂ in both, and no such range is 0.05 eV wide. Within that stretch it comes nearest at 2.96 eV, where ε is 1.7 + 7.4i along a, −1.9 + 8.0i along b and 1.5 + 7.8i along c."]}, "run_times": {"this_property": ["r²SCAN single point with independent-particle optics (12 atoms, 480 k-points, 240-point k-mesh for the optics, 164 bands, k·p interpolation between the k-points): 2.0 min on 4 vCPUs (AMD EPYC)."]}}